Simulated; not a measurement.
{"film": "amorphous In–Ga–Zn oxide (In:Ga:Zn = 1:3:2)", "defect": "one added H", "method": "Plane-wave PAW DFT in VASP 6.6.1, with the potentials In_d, Ga_d_GW, Zn, O and H, at 450 eV, in a periodic amorphous cell of about 72 metal atoms, made self-consistent at the one k-point (¼, ¼, ¼). Each run begins with a rough one in PBEsol, which in a charged cell gives a BRMIX warning, as it starts from neutral atoms. Every run is a single point at a structure that r²SCAN relaxed in our DFT code, in a cell that a learned potential had quenched. A defect's structure is a minimum from a search about one site. It needn't be the lowest there, nor its charge the stable one. The cell has one defect for about 100 O, and a uniform background cancels any charge. Its O are matched to the perfect film's by the least movement, which also names any vacant site, and a distance from the defect is from the nearest of that site and its H. r²SCAN and LAK are meta-GGAs, and HSE06 is a screened hybrid. A shift is a core electron's binding energy, as XPS sees it, less its element's mean in the perfect cell. An initial-state shift has no hole, and is that of the depth of r²SCAN's 1s level, for the metals too. A shift with the hole comes from the cost in total energy of taking an electron from one atom's O 1s, In 3d, Ga 2p or Zn 2p shell and out of the cell, while the valence electrons relax, without spin, and the atoms and the other core electrons are held. That cost less the 1s level's depth is set against its mean over eight O, or two atoms of that metal, drawn at random from the perfect cell, and the difference is added to the initial-state shift. A defect's cell is aligned with the perfect one on the levels of the half of the atoms that lie furthest from the defect. The atoms described are any hydroxyl's O, the nearest metal to any H on metal and, where electrons are trapped, the nearby metal or pair of metals whose spheres gain most s electrons in r²SCAN. Beside an H, those must also match the metals that hold the electrons in our DFT code. If that leaves no O or no metal, the most changed one is added, which is that within 4 Å whose 1s level the defect moves most, up or down. In, Ga and Zn count as bonded to O within 2.65, 2.35 and 2.5 Å, and to H within 2.45, 2.2 and 2.25, and H to O within 1.3.", "film's_making": "The film is modelled by 8 cubic, periodic and stoichiometric cells of 168 atoms, with no surface and no hydrogen of their own. A learned potential cooled each from a melt, at 10 K/ps from 1,900 to 700 K, at no pressure. r²SCAN relaxed the cells to zero pressure, though a cube keeps a shear stress of about 1 GPa, and aged them: it put a vacancy (neutral, and +2) or a proton at each O, or a hydride beside each metal atom, relaxed, undid that and relaxed again, and kept any form that was over 0.04 eV lower with no O–O or metal–metal bond. A wider search can still find lower ones. A sputtered or ALD film isn't made so, and its structure may differ.", "known_errors": "An initial-state shift can have the wrong sign beside a defect: in our first 450 or so defects, r²SCAN's hole added 0.4 to 1.0 eV at a hydroxyl, and took 0.3 to 1.0 eV from a metal with trapped electrons, 0.2 ± 0.1 from a hydride's metal and 0.1 ± 0.2 from an O beside a vacancy. Beside a charged defect that was alone, with no free carriers, the shifts would be roughly 0.2 eV higher for each positive charge and lower for each negative one, which can be 100% of them, and that isn't added. The few drawn atoms leave the zero of the shifts with a hole unsure by about 0.04 eV, or 8% of a shift of 0.5 eV. In five defects' cells, a cutoff of 600 eV or four k-points moved r²SCAN's shifts by at most 0.01 eV, or 2% of their mean size. Between gases, such shifts were within about 5% of those of PySCF with all electrons, though each metal had only two or three gases. No larger cell was tried, and no second code has repeated a film.", "lab_check": "Against hydroxyls' measured O 1s shifts in eight crystalline hydroxides and oxyhydroxides, r²SCAN's were 14% (0.16 eV) off on average, mostly too small, which passes our bar of 25%. LAK's and HSE06's were 12% off. In amorphous InGaZnO₄, ZnGa₂O₄ and ZnAl₂O₄, seven separations of O 1s from a metal's line, less the same in that metal's own oxide, were 92% (0.23 eV) off in r²SCAN, which misses that bar, though the sources themselves scatter by 0.1 to 0.3 eV. The shifts of metal–metal bonds in GaSe and InSe had the right sign and were 33% too small, but are too few for a test. No shift at a vacancy or a hydride was checked.", "series": "XPS shifts: added H atoms in amorphous In–Ga–Zn oxide (In:Ga:Zn = 1:3:2)", "cell": {"name": "cell 8, site 94", "atoms_with_no_defect": "In12 Ga36 Zn24 O96", "side_Å": 12.84, "film's_density_g/cm³": 5.48}, "charge": "−1", "hydrogen_is": "H on metal", "atoms_within_4_Å_of_the_defect_or_described_below,_by_their_numbers_in_this_cell,_xyz_in_Å": "H 168: 0.00 0.00 0.00; Ga 47: -0.02 1.09 1.11; Zn 49: 0.82 -1.46 -0.61; O 129: -1.28 -1.85 -0.75; O 162: 2.21 -0.88 0.88; O 80: -1.79 1.60 0.85; O 94: 1.95 1.22 -1.27; O 101: -1.40 0.53 -2.40; O 124: 0.74 0.74 2.74; O 133: 0.81 2.73 1.01; Ga 30: -2.00 2.04 -1.08; O 83: -0.32 2.64 -1.61; O 153: 1.18 -1.27 -2.64; In 1: 0.57 0.85 -2.99; Ga 38: 1.50 -1.29 2.59; Ga 36: -2.03 -1.19 -2.30; Ga 25: 1.38 2.91 -0.76; Zn 67: -3.35 0.27 0.79; O 159: 1.50 -3.28 -0.38; Ga 26: -2.34 -2.83 0.38; O 151: -3.31 -1.54 1.40; O 86: -0.04 -1.56 3.60; O 137: -3.62 1.19 -0.95", "about_this_form": ["This form came from a search for H on metal, which usually isn't the lowest at this charge: in r²SCAN a hydroxyl beside a metal–metal bond is often lower."], "atoms": [{"line": "O 1s of atom 124", "is": "the most changed O within 4 Å", "neighbours_(and_how_many_O_each_metal_has)": "Ga at 1.84 Å (3 O), Zn at 1.94 Å (4 O), Ga at 2.17 Å (5 O), In at 2.28 Å (5 O)", "from_the_defect_Å": 2.93, "in_the_perfect_film": "Ga at 1.83 Å (4 O), Zn at 1.90 Å (4 O), In at 2.16 Å (5 O), Ga at 2.33 Å (5 O)", "moved_from_there_Å": 0.31, "initial-state_shift_in_r²SCAN_eV": 0.07, "of_which_the_change_from_the_perfect_film_eV": 0.52, "shift_with_the_hole_eV": {"r²SCAN": -0.05, "LAK": -0.05, "HSE06": -0.05}}, {"line": "Ga 2p of atom 47", "is": "the nearest metal to an H on metal", "neighbours": "O at 1.84, 1.85 and 1.85 Å; H at 1.56 Å; nearest metal Ga at 2.96 Å", "from_the_defect_Å": 1.56, "in_the_perfect_film": "O at 1.83, 1.83, 1.84 and 1.85 Å; nearest metal Ga at 2.89 Å", "moved_from_there_Å": 0.18, "initial-state_shift_in_r²SCAN_eV": 0.11, "of_which_the_change_from_the_perfect_film_eV": 0.28, "shift_with_the_hole_eV": {"r²SCAN": -0.07, "LAK": -0.09, "HSE06": -0.07}}], "other_atoms_within_4_Å": {"columns": "the atom (and its neighbours), its distance from the defect in Å, its initial-state shift in r²SCAN, and the change in that from the perfect film, in eV", "rows": ["Zn 49 (4 O and 1 H, was 4 O) 1.78 0.27 0.38", "O 129 (Ga2Zn) 2.37 -0.36 -0.21", "O 162 (In2GaZn, was Ga2Zn) 2.53 -0.37 -0.51", "O 80 (InGa2Zn) 2.54 0.28 -0.12", "O 94 (InGa2) 2.62 -0.25 0.00", "O 101 (InGa2) 2.83 -0.28 -0.12", "O 133 (InGa2) 3.02 -0.14 0.15", "Ga 30 (5 O) 3.06 0.25 0.20", "O 83 (InGa3) 3.11 0.20 0.16", "O 153 (InGaZn2) 3.16 0.35 0.02", "In 1 (6 O) 3.16 0.20 0.15", "Ga 38 (5 O) 3.26 -0.12 -0.05", "Ga 36 (4 O) 3.29 -0.25 -0.09", "Ga 25 (5 O) 3.31 0.06 0.12", "Zn 67 (4 O) 3.45 0.28 -0.05", "O 159 (InGaZn2) 3.62 -0.34 -0.29", "Ga 26 (4 O) 3.69 -0.13 -0.10", "O 151 (Ga2Zn) 3.91 0.26 0.05", "O 86 (InGa2Zn) 3.93 -0.17 -0.13", "O 137 (Ga2Zn, was Ga2Zn2) 3.93 -0.34 -0.25"]}, "initial-state_shifts_in_r²SCAN_of_the_cell's_96_O": {"mean_change_from_the_perfect_film_of_the_13_within_4_Å_eV": -0.06, "greatest_eV": {"here": 1.01, "at_the_same_sites_in_the_perfect_film": 1.01}, "number_over_+0.8_eV": {"here": 2, "at_the_same_sites_in_the_perfect_film": 2}}, "rough_addition_to_the_shifts_beside_the_defect_if_it_were_alone,_with_no_background_or_free_carriers,_as_a_point_charge_in_the_film's_calculated_static_permittivity_eV": -0.23, "mean_seconds_for_one_hole_on_16_vCPUs,_with_the_last_two_starting_from_r²SCAN's_orbitals": {"the start in PBEsol": 282, "r²SCAN": 464, "LAK": 416, "HSE06": 2916}, "run_times": ["r²SCAN ground state, with core levels and field gradients, in VASP, 2 runs (168 to 169 atoms): 403 to 898 s each on 16 vCPUs (AMD EPYC, Intel Xeon).", "single points with a core hole in r²SCAN, then LAK, then HSE06, in VASP, 2 runs (169 atoms): 3,694 to 4,464 s each on 16 vCPUs (Intel Xeon).", "LAK ground state, with core levels and field gradients, in VASP (169 atoms): 808 s on 16 vCPUs (AMD EPYC).", "HSE06 ground state, with core levels and field gradients, in VASP (169 atoms): 5,140 s on 16 vCPUs (AMD EPYC)."]}